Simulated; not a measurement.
{"formula": "Au", "space_group": "Fm-3m", "property": "sound speeds, the Debye temperature, and rough estimates of the thermal conductivity", "method": {"name": "Christoffel's equation for sound, starting from the crystal as relaxed in SCAN", "program": "VASP 6.6.1", "run_in": "SCAN", "by_quantity": ["Debye temperature, longitudinal speed of sound, transverse speed of sound: SCAN, from the elastic constants"], "in_general": "The elastic constants, from strained cells in the ground state's own method, give the speeds and the Debye temperature. Cahill's model gives the conductivity of a glass, and Slack's formula a rough one for the crystal, with no scattering calculated and the anharmonicity guessed from Poisson's ratio. In our test on 51 measured crystals, with r²SCAN's elastic constants, Slack's was typically off by a factor of 2.6, either way. The ground state's own program gives the stresses. Our own scripts fit the elastic constants to them, and apply the published formulas."}, "structure": {"cell": {"a": 4.092}, "sites": [["Au", "4a", 0, 0, 0]], "relaxed_in": "SCAN", "starting_structure": "a measured one from the Crystallography Open Database"}, "values": {"longitudinal_sound_speed_of_a_polycrystal_in_km/s": 3.13, "shear_sound_speed_of_a_polycrystal_in_km/s": 0.89, "Debye_mean_of_the_sound_speeds_in_km/s": 1.01, "highest_sound_speed_in_any_direction_in_km/s": 3.21, "lowest_sound_speed_in_any_direction_in_km/s": 0.67, "acoustic_impedance_of_a_polycrystal_in_MRayl": 59.8, "Debye_temperature_from_the_elastic_constants_in_K": 116, "least_lattice_thermal_conductivity_at_300_K_by_Cahill's_model_in_W/(m_K)": 0.4, "lattice_thermal_conductivity_at_300_K_by_Slack's_formula_in_W/(m_K)": null}, "notes_on_the_results": {"notes": ["Sound, from the elastic constants by VASP's SCAN: in a polycrystal 3.13 km/s lengthwise and 0.89 in shear, from a bulk modulus of 167 GPa, a shear modulus of 15.1 GPa and a density of 19.10 g/cm³. Its acoustic impedance is 59.8 MRayl.", "The three waves' speeds in km/s are 3.06, 1.08 and 1.08 along a. Over all directions they range from 0.67 to 3.21.", "Debye temperature: 116 K, from a mean speed of 1.01 km/s, which is over the single crystal's directions and weights the slowest waves most.", "Cahill's model gives 0.40 W/(m K) at 300 K for the conductivity that its lattice would have as a glass, which is roughly the least that it could have.", "In SCAN it is a metal, whose electrons carry and scatter heat, so Slack's estimate is left out."]}, "run_times": {"this_calculation": ["The learned potential PET-OMat, finite-difference Hessian to precondition DFT's relaxation, 2 runs (1 atom): 1 s each on 4 vCPUs (AMD EPYC).", "VASP, SCAN relaxation in a fixed cell for the elastic constants, 2 runs (1 atom, 28×28×28 k-mesh, 1 step): 2.7 to 2.8 min each on 16 vCPUs (AMD EPYC).", "Together these used 88 vCPU-minutes."]}}